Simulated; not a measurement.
{"series": "Permittivity and gap: anatase TiO₂ with n times 1 Al for Ti and 1 Cl for O, in the lowest arrangement found, stress-free", "what_changes": "the share", "about": "These values are gathered from the members' own records, and the series may have further members that aren't given here. A pair of members is compared in the methods that have both. The methods disagree on it if two put it in opposite orders, each by more than any stated margin, and it's otherwise too close to tell if one is within that margin. Signs are counted likewise. A percentage is null where the mean size is within the margin. Agreement between methods doesn't show that they're right.", "quantities": [{"quantity": "1000 over the mean static permittivity", "methods_and_checks": [{"for": ["n = 0"], "about": "DFT in VASP at 0 K, in small ordered cells, from structures that the learned potential PET-MAD proposed. Each functional has its own relaxations. A ferroelectric cell's permittivity is that of one frozen domain. So a dopant or strain that makes it more polar can lower it here, and yet raise it at room temperature, by bringing the Curie point nearer. No such permittivity has a check against measurements. Of the checks against measurements that bear on such cells, r²SCAN+rVV10 passed 1 and missed 2, as the members' records say."}, {"for": ["n = 1 in 16 formula units, Ti₁₅AlO₃₁Cl", "n = 1 in 8 formula units, Ti₇AlO₁₅Cl", "n = 2 in 8 formula units, Ti₆Al₂O₁₄Cl₂"], "about": "DFT in VASP at 0 K, in small ordered cells, from structures that the learned potential PET-MAD proposed. Each functional has its own relaxations. A ferroelectric cell's permittivity is that of one frozen domain. So a dopant or strain that makes it more polar can lower it here, and yet raise it at room temperature, by bringing the Curie point nearer. No such permittivity has a check against measurements. Of the checks against measurements that bear on such cells, r²SCAN+rVV10 passed 1 and missed 3, as the members' records say. It missed the check of changes with doping and alloying. A doped cell is one arrangement in one shape of cell, either of which can decide the sign of a change."}], "members": [{"member": "n = 0", "r²SCAN+rVV10": 21.0, "PBEsol": 19.3, "LDA": 22.4}, {"member": "n = 1 in 16 formula units, Ti₁₅AlO₃₁Cl", "note": "By formal charges, its ions' shifts give a polarisation in µC/cm² of 4.5 in r²SCAN+rVV10, 4.4 in PBEsol and 4.3 in the LDA. Its own record lists a doubt.", "r²SCAN+rVV10": 17.7, "PBEsol": 18.7, "LDA": 20.9}, {"member": "n = 1 in 8 formula units, Ti₇AlO₁₅Cl", "note": "By formal charges, its ions' shifts give a polarisation in µC/cm² of 7.9 in r²SCAN+rVV10, 7.7 in PBEsol and 7.4 in the LDA. Its own record lists a doubt.", "r²SCAN+rVV10": 24.0, "PBEsol": 22.3, "LDA": 23.4}, {"member": "n = 2 in 8 formula units, Ti₆Al₂O₁₄Cl₂", "note": "The anatase cell ends in another form in PBEsol than in r²SCAN+rVV10 and the LDA, so their values are for different structures, in which some distances differ by about 0.9 Å or more, even at one volume. Its own record lists a doubt.", "r²SCAN+rVV10": 56.0, "PBEsol": 62.4, "LDA": 48.9}], "agreement": {"margin": 0.5, "all methods": {"on_each_member's_sign": {"agree": 4, "disagree": 0}, "on_each_pair's_order": {"agree": 6, "disagree": 0}}, "PBEsol against r²SCAN+rVV10": {"on_each_member's_sign": {"agree": 4, "disagree": 0}, "on_each_pair's_order": {"agree": 6, "disagree": 0}, "mean_difference": 1.0, "mean_absolute_difference_as_percent_of_the_mean_size": 9.1, "mean_absolute_difference_in_changes_between_members_as_percent_of_their_mean_size": 22.9}, "LDA against r²SCAN+rVV10": {"on_each_member's_sign": {"agree": 4, "disagree": 0}, "on_each_pair's_order": {"agree": 6, "disagree": 0}, "mean_difference": -0.775, "mean_absolute_difference_as_percent_of_the_mean_size": 10.4, "mean_absolute_difference_in_changes_between_members_as_percent_of_their_mean_size": 27.9}}}, {"quantity": "the permittivity between fields of ±1 MV/cm along the most polarisable axis", "methods_and_checks": [{"for": ["n = 0"], "about": "DFT in VASP at 0 K, in small ordered cells, from structures that the learned potential PET-MAD proposed. Each functional has its own relaxations. Of the checks against measurements that bear on such cells, r²SCAN+rVV10 passed none and missed 1, as the members' records say."}, {"for": ["n = 1 in 16 formula units, Ti₁₅AlO₃₁Cl", "n = 1 in 8 formula units, Ti₇AlO₁₅Cl", "n = 2 in 8 formula units, Ti₆Al₂O₁₄Cl₂"], "about": "DFT in VASP at 0 K, in small ordered cells, from structures that the learned potential PET-MAD proposed. Each functional has its own relaxations. Of the checks against measurements that bear on such cells, r²SCAN+rVV10 passed none and missed 1, as the members' records say. A doped cell is one arrangement in one shape of cell, either of which can decide the sign of a change."}], "members": [{"member": "n = 0", "r²SCAN+rVV10": 57.3, "PBEsol": 62.6, "LDA": 53.1}, {"member": "n = 1 in 16 formula units, Ti₁₅AlO₃₁Cl", "note": "Its own record lists a doubt.", "r²SCAN+rVV10": 83.0, "PBEsol": 93.3, "LDA": 69.5}, {"member": "n = 1 in 8 formula units, Ti₇AlO₁₅Cl", "note": "Its own record lists a doubt.", "r²SCAN+rVV10": 56.4, "PBEsol": 61.0, "LDA": 69.4}, {"member": "n = 2 in 8 formula units, Ti₆Al₂O₁₄Cl₂", "note": "The anatase cell ends in another form in PBEsol than in r²SCAN+rVV10 and the LDA, so their values are for different structures, in which some distances differ by about 0.9 Å or more, even at one volume. Its own record lists a doubt.", "r²SCAN+rVV10": 20.6, "PBEsol": 20.6, "LDA": 26.4}], "agreement": {"margin": 2.1, "all methods": {"on_each_member's_sign": {"agree": 4, "disagree": 0}, "on_each_pair's_order": {"agree": 4, "disagree": 0, "too_close_to_tell": 2}}, "PBEsol against r²SCAN+rVV10": {"on_each_member's_sign": {"agree": 4, "disagree": 0}, "on_each_pair's_order": {"agree": 5, "disagree": 0, "too_close_to_tell": 1}, "mean_difference": 5.05, "mean_absolute_difference_as_percent_of_the_mean_size": 9.3, "mean_absolute_difference_in_changes_between_members_as_percent_of_their_mean_size": 16.8}, "LDA against r²SCAN+rVV10": {"on_each_member's_sign": {"agree": 4, "disagree": 0}, "on_each_pair's_order": {"agree": 4, "disagree": 0, "too_close_to_tell": 2}, "mean_difference": 0.275, "mean_absolute_difference_as_percent_of_the_mean_size": 16.8, "mean_absolute_difference_in_changes_between_members_as_percent_of_their_mean_size": 47.6}}}, {"quantity": "the gap, in eV", "methods_and_checks": [{"for": ["n = 0"], "about": "DFT in VASP at 0 K, in small ordered cells, from structures that the learned potential PET-MAD proposed. Each functional has its own relaxations, but for the hybrids and any G₀W₀, which are on the r²SCAN+rVV10 structures. Of the checks against measurements that bear on such cells, HSE06 passed 1 and missed none, as the members' records say."}, {"for": ["n = 1 in 16 formula units, Ti₁₅AlO₃₁Cl", "n = 1 in 8 formula units, Ti₇AlO₁₅Cl", "n = 2 in 8 formula units, Ti₆Al₂O₁₄Cl₂"], "about": "DFT in VASP at 0 K, in small ordered cells, from structures that the learned potential PET-MAD proposed. Each functional has its own relaxations, but for the hybrids and any G₀W₀, which are on the r²SCAN+rVV10 structures. Of the checks against measurements that bear on such cells, HSE06 passed 1 and missed none, as the members' records say. A doped cell is one arrangement in one shape of cell, either of which can decide the sign of a change."}], "members": [{"member": "n = 0", "r²SCAN+rVV10": 2.55, "PBEsol": 2.14, "LDA": 2.11, "HSE06": 3.69, "dielectric-dependent hybrid": 3.5, "G₀W₀": 3.91}, {"member": "n = 1 in 16 formula units, Ti₁₅AlO₃₁Cl", "note": "Its own record lists a doubt.", "r²SCAN+rVV10": 2.5, "PBEsol": 2.12, "LDA": 2.09, "HSE06": 3.66, "dielectric-dependent hybrid": 3.52}, {"member": "n = 1 in 8 formula units, Ti₇AlO₁₅Cl", "note": "Its own record lists a doubt.", "r²SCAN+rVV10": 2.56, "PBEsol": 2.16, "LDA": 2.02, "HSE06": 3.69, "dielectric-dependent hybrid": 3.65}, {"member": "n = 2 in 8 formula units, Ti₆Al₂O₁₄Cl₂", "note": "The anatase cell ends in another form in PBEsol than in r²SCAN+rVV10 and the LDA, so their values are for different structures, in which some distances differ by about 0.9 Å or more, even at one volume. Its own record lists a doubt.", "r²SCAN+rVV10": 2.83, "PBEsol": 2.48, "LDA": 2.3, "HSE06": 3.95, "dielectric-dependent hybrid": 4.29}], "agreement": {"margin": 0.02, "all methods": {"on_each_member's_sign": {"agree": 4, "disagree": 0}, "on_each_pair's_order": {"agree": 3, "disagree": 2, "too_close_to_tell": 1}}, "PBEsol against r²SCAN+rVV10": {"on_each_member's_sign": {"agree": 4, "disagree": 0}, "on_each_pair's_order": {"agree": 4, "disagree": 0, "too_close_to_tell": 2}, "mean_difference": -0.385, "mean_absolute_difference_as_percent_of_the_mean_size": 14.8, "mean_absolute_difference_in_changes_between_members_as_percent_of_their_mean_size": 20.0}, "LDA against r²SCAN+rVV10": {"on_each_member's_sign": {"agree": 4, "disagree": 0}, "on_each_pair's_order": {"agree": 3, "disagree": 1, "too_close_to_tell": 2}, "mean_difference": -0.48, "mean_absolute_difference_as_percent_of_the_mean_size": 18.4, "mean_absolute_difference_in_changes_between_members_as_percent_of_their_mean_size": 48.0}, "HSE06 against r²SCAN+rVV10": {"on_each_member's_sign": {"agree": 4, "disagree": 0}, "on_each_pair's_order": {"agree": 5, "disagree": 0, "too_close_to_tell": 1}, "mean_difference": 1.14, "mean_absolute_difference_as_percent_of_the_mean_size": 43.6, "mean_absolute_difference_in_changes_between_members_as_percent_of_their_mean_size": 13.0}, "dielectric-dependent hybrid against r²SCAN+rVV10": {"on_each_member's_sign": {"agree": 4, "disagree": 0}, "on_each_pair's_order": {"agree": 4, "disagree": 0, "too_close_to_tell": 2}, "mean_difference": 1.13, "mean_absolute_difference_as_percent_of_the_mean_size": 43.3, "mean_absolute_difference_in_changes_between_members_as_percent_of_their_mean_size": 160.0}}}]}